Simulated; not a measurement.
{"step": "cyclo[C(CH(CH3)2)CH2CH2CH(CH3)CH2CH2]* → cyclo[C(CH(CH3)2)CH2CH2CH(CH3)CH2CH]* + H*", "face": "Ru(0001)", "about": "Part of a network of reactions for the thermal atomic layer deposition of Ru on itself. The slab was cut from the crystal at rev-vdW-DF2's lattice (a = 2.711, c = 4.276 Å), and is 6.4 Å thick, with its lowest 50% of atoms held. In rev-vdW-DF2's tests of this slab with Cl, CO and an adatom, a finer k-mesh than the energies' moved an energy of adsorption by up to 0.01 eV (0.5%), a wider cell (where the site was the same) by 0.01 eV (0.6%), and more held layers by 0.07 eV (3.3%), where the percentages are of those energies' mean size.", "method": "Plane-wave PAW DFT in our DFT code. rev-vdW-DF2 made the structures and vibrations, from starts that learned potentials proposed, and r²SCAN+rVV10, optB88-vdW and RPBE are single points on those structures. optB88-vdW is close kin to rev-vdW-DF2, so their agreement shows little, and RPBE has no dispersion, so it binds large fragments too weakly. A star marks what is adsorbed. Each fragment is alone in its cell on a clean face, where a film that grows is crowded and rough. Energies are electronic, with no zero-point energy unless they say so. The slab is Ru100, with its lowest 50 atoms held, in a cell of 1.59 nm² by 25 Å, with a dipole correction. Its k-mesh is 2×2 shifted for structures and 3×3 shifted for energies, which are extrapolated from a Gaussian smearing of 0.2 eV. Each energy had a search for lower electronic states. rev-vdW-DF2's also tested for a magnet, and the other methods have spin only where it found one. Wavenumbers are with the slab held still, so by the reduced mass the stretch of a bond to one of its atoms is too low, by up to about half where that atom is much the lighter. Reactants and products are each at their lowest found, and apart, from runs that aren't among those timed here. Atoms count as bonded within 1.22 times the sum of their covalent radii plus 0.1 Å, and hollows of different stacking aren't told apart.", "search": "The learned potential PET-MAD began 18 scans and 40 guesses with the bonds half made, and refined the lowest, which it also tried at 24 other places. Another learned potential climbed from 32 copies of the lowest tops. DFT tried 3 of the lowest paths, and a lower one may exist. Moves between sites and conformers are taken to be faster than the step. One calculator jumped between all these structures, which is the likely cause of any warning on its trajectory's energy.", "known_errors": ["Against 15 barriers of small molecules on Ru, Rh, Ir and NiAl, derived from measurements (three are those of functionals that match molecular beams, one of them RPBE), the mean absolute error was 0.41 eV (46% of the mean size) in rev-vdW-DF2, 0.50 (55%) in r²SCAN+rVV10, 0.35 (39%) in optB88-vdW and 0.16 (18%) in RPBE. On average rev-vdW-DF2 put the 7 from the gas 0.56 eV (77%) too low, the 5 splittings on the surface 0.29 eV (31%) too low and the 3 recombinations 0.28 eV (22%) too high. In rev-vdW-DF2, 29 differences between them of over 0.2 eV (0.87 on average) were 58% off, and 86% had the right sign. So rev-vdW-DF2 missed our pass mark (0.2 eV and 25%, with differences under 50% off and 85% right in sign). RPBE met it. Trends between faces are barely tested. No measured case had a halogen, a precursor or a large ligand, or was on Mo or a silicide.", "A random 162 steps were searched again on PET-MAD alone, about three times as hard and from another seed. In rev-vdW-DF2 its top was over 0.1 eV lower (about 14% of a typical barrier) in 24, and that much higher in 11. Only 10 of the lower ones were converged saddles that lead to the products, and those were at most 0.5 eV lower.", "As a test of the program alone, VASP made r²SCAN+rVV10 single points on the same structures for 1099 steps of smaller fragments without spin. Its barriers differed from our DFT code's by a mean 0.004 eV (0.6% of their mean size), and by at most 0.03."], "outcome": "The top is a saddle that was converged on DFT's forces, with a negative curvature along its mode. DFT relaxations from its two sides gave the structures before and after it. Those could stop at 0.05 eV/Å, so either may be a shelf and no true minimum.", "top_above_the_reactants_eV": {"rev-vdW-DF2": 0.53, "r²SCAN+rVV10": 0.57, "optB88-vdW": 0.54, "RPBE": 0.44, "range": "0.13 eV, 25% of their mean size (0.04 eV without RPBE)"}, "reaction_energy_eV": {"rev-vdW-DF2": -0.78, "r²SCAN+rVV10": -0.84, "optB88-vdW": -0.64, "RPBE": -0.72, "range": "0.20 eV, 27% of their mean size (0.20 eV without RPBE)", "signs": "agree"}, "rates": {"about": "By transition-state theory, at kT/h over the highest in free energy of the top and the two sides, with no tunnelling, diffusion or count of equivalent paths. Where two fragments meet, a constant is per site, and is to be multiplied by both coverages. The adsorbate's atoms vibrate harmonically on a rigid slab, with imaginary modes and those under 50 cm⁻¹ raised to that, which understates the entropy of what is loosely bound.", "°C": [200, 300, 400], "forward": {"rev-vdW-DF2_zero_point_change_to_the_top_eV": -0.05, "rev-vdW-DF2_prefactor_over_the_top_at_300_°C_per_s": "1.2e+13", "log10_rate_constant_per_s": {"rev-vdW-DF2": [7.9, 8.9, 9.5], "r²SCAN+rVV10": [7.5, 8.5, 9.2], "optB88-vdW": [7.8, 8.7, 9.4], "RPBE": [8.9, 9.7, 10.2], "range": [1.4, 1.2, 1.0], "range_without_RPBE": [0.4, 0.4, 0.3]}}, "backward": {"rev-vdW-DF2_zero_point_change_to_the_top_eV": 0.09, "rev-vdW-DF2_prefactor_over_the_top_at_300_°C_per_s": "4.1e+12", "log10_rate_constant_per_s": {"rev-vdW-DF2": [-2.2, 0.4, 2.2], "r²SCAN+rVV10": [-3.4, -0.6, 1.4], "optB88-vdW": [-0.9, 1.4, 3.1], "RPBE": [-0.6, 1.7, 3.3], "range": [2.8, 2.3, 1.9], "range_without_RPBE": [2.5, 2.0, 1.7]}}}, "in_rev-vdW-DF2": {"apart": {"cyclo[C(CH(CH3)2)CH2CH2CH(CH3)CH2CH2]*": "C to 1 Ru; H to 1 Ru (×3)", "cyclo[C(CH(CH3)2)CH2CH2CH(CH3)CH2CH]*": "C to 1 Ru (×2); H to 1 Ru; C to 2 Ru", "H*": "H to 3 Ru"}, "along_the_path": {"before": {"eV_against_the_top_on_the_structures_mesh": -0.51, "parting_C10–H11_Å": 1.1, "bonded": "C to 1 Ru; H to 1 Ru (×3)"}, "top": {"eV_against_the_top_on_the_structures_mesh": 0.0, "parting_C10–H11_Å": 1.18, "bonded": "C to 1 Ru; H to 1 Ru (×2)"}, "after": {"eV_against_the_top_on_the_structures_mesh": -0.45, "parting_C10–H11_Å": 2.16, "bonded": "C to 1 Ru (×2); H to 3 Ru; H to 1 Ru"}}, "at_the_top": {"bonds_to_the_slab_Å": {"C13–Ru(s)": [2.21], "H15–Ru(s)": [1.94], "H29–Ru(s)": [2.01]}, "own_bonds_Å": {"C1–C5": 1.53, "C5–C7": 1.53, "C7–C10": 1.53, "C10–H11": 1.18, "C10–C13": 1.51, "C13–C14": 1.55, "C14–H15": 1.15, "C14–C16": 1.54, "C14–C20": 1.53, "C13–C24": 1.52, "C5–C27": 1.52, "C24–C27": 1.52}, "bader_charge_e": -0.07, "bader_charges_e": {"C1": 0.02, "C5": 0.07, "C7": 0.03, "C10": -0.04, "C13": -0.12, "C14": 0.05, "C16": 0.02, "C20": 0.01, "C24": 0.03, "C27": 0.04}, "work_function_eV": {"clean": 5.29, "with_it": 4.16}, "d_band_centre_of_the_bonded_atoms_when_clean_eV": -1.46, "largest_move_of_a_slab_atom_Å": 0.25, "wavenumbers_cm-1": "261i 38 60 63 88 114 139 158 166 223 236 268 311 318 326 359 394 406 432 436 485 513 592 671 714 762 812 837 876 888 908 910 927 948 994 1020 1037 1043 1047 1069 1082 1099 1112 1139 1169 1184 1203 1219 1257 1269 1286 1288 1308 1324 1329 1334 1335 1357 1365 1369 1376 1390 1413 1428 1439 1442 1445 1460 1977 2388 2558 2592 2670 2714 2863 2918 2921 2931 2937 2952 2959 2969 2986 3000 3004 3010 3024", "structure_Å": "C1 0.00 0.00 4.09; H2 -0.08 -0.56 3.14; H3 -0.90 -0.23 4.68; H4 0.88 -0.38 4.63; C5 0.12 1.50 3.82; H6 0.22 2.04 4.78; C7 -1.12 2.02 3.09; H8 -2.03 1.87 3.69; H9 -1.25 1.37 2.19; C10 -1.04 3.49 2.68; H11 -1.75 3.59 1.74; H12 -1.61 4.13 3.37; C13 0.30 4.12 2.36; C14 0.41 5.62 2.74; H15 1.02 6.18 1.94; C16 1.26 5.95 3.99; H17 1.20 7.03 4.19; H18 0.88 5.41 4.87; H19 2.32 5.70 3.85; C20 -0.92 6.36 2.89; H21 -0.78 7.44 2.80; H22 -1.38 6.16 3.87; H23 -1.70 6.06 2.14; C24 1.53 3.32 2.79; H25 1.88 3.70 3.77; H26 2.43 3.53 2.14; C27 1.34 1.83 2.97; H28 2.26 1.38 3.38; H29 1.20 1.27 1.99; Ru(s) -0.30 3.84 0.24; Ru(s) 1.02 6.18 0.00; Ru(s) 1.03 1.42 -0.01"}}, "notes": ["Whatever has over nine atoms other than H is in a wider cell than the rest. Each energy is taken against its own cell's clean slab."], "run_times": ["a search for a fragment's poses with the learned potential PET-MAD (129 atoms): 372 s on 16 vCPUs (AMD EPYC).", "a search for a step's saddles with the learned potential PET-MAD (129 atoms): 1,282 s on 16 vCPUs (AMD EPYC).", "rev-vdW-DF2 search for a saddle and its ends in our DFT code, with the learned potential PET-MAD choosing the steps, 2 runs (129 atoms): 191 to 1,656 s each on 16 vCPUs (AMD EPYC).", "rev-vdW-DF2 relaxation of a slab in our DFT code (100 atoms): 82 s on 16 vCPUs (AMD EPYC).", "rev-vdW-DF2 single point on a slab in our DFT code, with a search for lower electronic states, 3 runs (100 to 129 atoms): 47 to 779 s each on 16 vCPUs (AMD EPYC).", "r²SCAN+rVV10 single point on a slab in our DFT code, with a search for lower electronic states, 2 runs (100 to 129 atoms): 266 to 319 s each on 16 vCPUs (AMD EPYC).", "optB88-vdW single point on a slab in our DFT code, with a search for lower electronic states, 2 runs (100 to 129 atoms): 78 to 117 s each on 16 vCPUs (AMD EPYC).", "RPBE single point on a slab in our DFT code, with a search for lower electronic states, 2 runs (100 to 129 atoms): 54 to 88 s each on 16 vCPUs (AMD EPYC).", "searches for saddles and their ends with a learned potential, and not DFT (129 atoms): 17 s on one shared H100.", "rev-vdW-DF2 force constants of an adsorbate by finite differences in our DFT code, 5 runs (129 atoms): 1,059 to 1,220 s each on 16 vCPUs (AMD EPYC)."]}